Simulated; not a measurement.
{"material": "amorphous C₆₃B₃₂H₅ at 2.732 g/cm³", "nominal_atomic_percent": {"B": 32.0, "C": 63.0, "H": 5.0}, "how_its_cells_were_made": "Learned potentials (NEPs) cooled 6 melts of about 104 atoms (starting temperature 4000 K) at 8.7 to 140 K/ps, at the stated density. Of several coolings of each, the amorphous one of lowest energy was annealed by the learned potential PET-MAD. The amorphous ones were 6 from NEP89. VASP, in r²SCAN+rVV10 without spin, then relaxed each glass's atoms at 0 K. Springs hindered gas molecules from forming while it was hot. The density is an input. So fast a quench leaves far more dangling bonds than a real film has, and the composition may really crystallise or unmix.", "cell": "Number 5 of 6. One cell's values scatter about the glass's.", "atoms_in_the_cell": {"B": 34, "C": 67, "H": 6}, "structure": {"method": "A learned potential's quench, last relaxed in r²SCAN+rVV10 by our DFT code.", "cubic_cell_side_angstrom": 8.947, "positions_angstrom": {"B": [[0.48, 6.63, 7.66], [3.83, 3.51, 5.95], [2.37, 8.07, 6.35], [7.01, 0.14, 7.66], [7.92, 1.92, 2.01], [6.59, 3.54, 6.13], [5.15, 0.28, 4.61], [2.54, 7.7, 2.41], [8.06, 8.89, 3.15], [4.34, 0.56, 2.75], [7.75, 2.13, 8.14], [7.01, 7.39, 4.39], [2.19, 8.62, 0.41], [4.8, 3.28, 3.78], [0.73, 6.03, 2.01], [0.21, 8.14, 2.11], [4.67, 6.62, 2.22], [0.77, 1.55, 3.42], [2.07, 7.1, 8.25], [4.75, 0.52, 0.27], [5.35, 2.19, 7.57], [4.58, 7.18, 3.95], [1.74, 2.2, 5.67], [5.73, 5.35, 7.58], [2.53, 1.99, 1.01], [5.87, 8.82, 1.52], [0.85, 8.28, 8.26], [7.63, 1.07, 5.58], [3.39, 4.09, 7.6], [5.9, 7.38, 0.15], [0.69, 5.86, 4.94], [4.1, 4.49, 1.01], [7.95, 3.61, 4.2], [1.05, 3.53, 2.85]], "C": [[4.5, 5.09, 6.6], [0.07, 6.1, 3.5], [1.74, 4.29, 7.5], [5.73, 1.03, 3.31], [3.92, 2.62, 7.3], [3.55, 6.02, 1.26], [7.69, 4.71, 6.1], [1.29, 2.95, 8.04], [3.49, 0.18, 6.69], [2.35, 3.86, 3.75], [5.75, 4.19, 1.04], [1.89, 1.25, 2.29], [3.93, 8.04, 2.86], [0.64, 0.55, 7.2], [6.86, 4.81, 1.97], [4.51, 7.59, 8.51], [3.09, 3.39, 1.52], [5.24, 4.18, 5.5], [8.46, 7.34, 8.77], [8.16, 1.04, 7.07], [3.05, 1.4, 7.54], [1.12, 5.11, 0.8], [1.57, 1.78, 7.17], [2.21, 6.06, 4.78], [6.87, 4.78, 3.53], [6.0, 7.09, 1.58], [1.27, 4.19, 6.0], [7.52, 6.22, 3.48], [1.41, 1.0, 4.78], [2.85, 5.39, 3.59], [3.84, 0.65, 5.32], [3.14, 1.51, 3.12], [6.87, 2.33, 5.06], [5.42, 4.69, 4.08], [8.9, 4.26, 5.45], [5.82, 2.2, 4.11], [1.44, 3.81, 1.36], [8.48, 6.95, 1.24], [6.38, 4.37, 8.58], [8.88, 6.74, 6.15], [2.37, 3.56, 5.23], [6.9, 0.7, 2.42], [7.98, 8.65, 4.68], [5.64, 7.83, 4.93], [3.41, 3.03, 3.04], [6.59, 3.08, 7.76], [0.02, 8.01, 5.49], [3.17, 0.91, 0.05], [7.23, 6.38, 1.94], [8.56, 1.92, 0.58], [4.21, 6.39, 6.09], [3.4, 6.95, 0.07], [4.67, 8.45, 7.29], [5.6, 0.68, 7.78], [2.86, 1.04, 4.49], [8.67, 2.69, 3.15], [4.42, 5.69, 3.62], [6.45, 6.65, 7.06], [7.55, 6.05, 6.24], [1.11, 8.84, 5.81], [2.91, 6.78, 5.69], [1.58, 8.75, 1.88], [5.31, 7.38, 6.33], [2.38, 6.12, 2.26], [7.11, 7.62, 8.15], [1.21, 5.42, 8.37], [0.86, 2.77, 0.39]], "H": [[5.82, 3.11, 1.27], [0.41, 7.19, 3.56], [3.77, 4.62, 8.63], [7.77, 4.3, 1.63], [8.85, 0.86, 0.51], [7.39, 4.79, 8.73]]}}, "density": {"method": "It's an input.", "g_per_cm3": 2.73}, "pressure": {"method": "The static pressure at that density, in r²SCAN+rVV10 by our DFT code.", "known_error": "It was within 1.5 GPa of VASP's in 19 films. It depends on the quench, and isn't a prediction of a deposited film's stress.", "gpa": 9.1}, "thermal_conductivity": {"method": "Calculated by the harmonic theory of Allen and Feldman, in r²SCAN+rVV10 without spin, by our plane-wave PAW DFT code. That relaxed the cell's atoms again at its volume, to 0.003 eV/Å, and found its force constants by perturbation theory, at 500 eV and the k-point (¼, ¼, ¼). They were interpolated to 4×4×4 wavevectors, with the long-ranged forces of the Born charges. A mode's diffusivity sums its couplings to the others by the heat flux, and we gave that sum's delta function a Gaussian's standard deviation of 2.5 meV, which is four spacings of the lower half of the modes. The modes have Bose–Einstein statistics, and the structure is frozen at every temperature. Anharmonicity, the long free paths of sound waves, any electrons' heat and a film's interfaces are left out.", "known_error": "It failed its check, and can read far too low. For 17 films of silicon nitride, silicon and carbon at room temperature, it gave a median 0.7 of the measured value, and 0.4 to 1.0 for eight in ten. It told them apart no better than one constant does. Hydrogenated silicon came out at a third of the measured value, and a bulk diamond-like carbon at under a tenth. Three carbon films read 0.8 to 1.5 at room temperature, and 0.4 to 0.9 at 100 K.", "cautions": ["Some of these results are doubtful; see the notes after them."], "at_300_k_w_per_m_k": 1.94, "along_x_y_and_z_at_300_k_w_per_m_k": [2.04, 1.84, 1.93], "by_temperature_w_per_m_k": {"100 K": 0.445, "150 K": 0.851, "200 K": 1.26, "250 K": 1.63, "300 K": 1.94, "400 K": 2.39, "500 K": 2.68, "600 K": 2.87}, "notes_on_the_results": {"cautions": ["In this cell, halving or doubling the Gaussian changes the value at 100 K by 30%."]}}, "dielectric_response": {"method": "Perturbation theory in r²SCAN+rVV10 by our DFT code, on a shifted 2×2×2 mesh, with the ions' part from the harmonic modes at Γ. One soft mode can dominate that part in a cell.", "known_error": "These weren't checked against measurements, and defect levels in a quenched cell's gap can inflate them. In 16 cells the electronic constant was a median 7% above that of a method in VASP, and the static one 11%.", "electronic_dielectric_constant": 14.8, "static_dielectric_constant": 20.3, "mean_born_charges_e": {"B": 1.28, "C": -0.63, "H": -0.17}}, "run_times": ["r²SCAN+rVV10 relaxation, perturbation theory with a field and Allen–Feldman sums in our DFT code (107 atoms): 379 s on 16 vCPUs (AMD EPYC)."]}